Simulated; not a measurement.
{"series": "Guests in place of Ti at the (011) twin boundary of TiSi2 (C54)", "what_changes": "the guest", "about": "These values are gathered from the members' own records, and the series may have further members that aren't given here. A pair of members is compared in the methods that have both. The methods disagree on it if two put it in opposite orders, each by more than any stated margin, and it's otherwise too close to tell if one is within that margin. Signs are counted likewise. A percentage is null where the mean size is within the margin. Agreement between methods doesn't show that they're right.", "quantities": [{"quantity": "segregation energy, in eV: the guest's lowest form at the boundary less its lowest in the bulk, so negative where it's bound", "methods_and_checks": [{"for": ["Mg in place of Ti", "Al in place of Ti", "Si in place of Ti", "P in place of Ti", "S in place of Ti", "Cl in place of Ti", "Ni in place of Ti", "Zn in place of Ti", "Mo in place of Ti", "Ru in place of Ti", "Ag in place of Ti", "Ta in place of Ti", "W in place of Ti"], "about": "r²SCAN relaxations, from a learned potential's search, with the other methods as single points on those structures, scaled to their own lattices. They're at 0 K, with one guest in a small periodic cell. A guest is kept to its named sort of site, in the bulk too, though it may prefer another. In our tests on 6 cases in conducting compounds, twice the area moved the lowest segregation energy by 0.03 eV on average (3% of the mean size, and at most 0.05 eV), and the change in the work of separation by 0.02 eV on average (2% of the mean size, and at most 0.03 eV). Harder searches on other potentials found a form over 0.05 eV lower, in the bulk or at the boundary, in 1 of 20 random cases, and on the faces in 1 of 20. The wider cells were of NiAl, RuAl and TiN, the searches were in those, ZrN and TaN, and neither had a silicide or an antisite. Too few measurements could be compared to pass or fail our segregation energies in conducting compounds. Against the only one, a loosely measured free energy in NiAl, r²SCAN bound the guest too strongly, by 438% of the measured size."}, {"for": ["Mn in place of Ti", "Co in place of Ti"], "about": "r²SCAN relaxations, from a learned potential's search, with the other methods as single points on those structures, scaled to their own lattices. They're at 0 K, with one guest in a small periodic cell. A guest is kept to its named sort of site, in the bulk too, though it may prefer another. In our tests on 6 cases in conducting compounds, twice the area moved the lowest segregation energy by 0.03 eV on average (3% of the mean size, and at most 0.05 eV), and the change in the work of separation by 0.02 eV on average (2% of the mean size, and at most 0.03 eV). Harder searches on other potentials found a form over 0.05 eV lower, in the bulk or at the boundary, in 1 of 20 random cases, and on the faces in 1 of 20. The wider cells were of NiAl, RuAl and TiN, the searches were in those, ZrN and TaN, and neither had a silicide or an antisite. Too few measurements could be compared to pass or fail our segregation energies in conducting compounds. Against the only one, a loosely measured free energy in NiAl, r²SCAN bound the guest too strongly, by 438% of the measured size."}, {"for": ["Sn in place of Ti"], "about": "r²SCAN relaxations, from a learned potential's search, with the other methods as single points on those structures, scaled to their own lattices. They're at 0 K, with one guest in a small periodic cell. A guest is kept to its named sort of site, in the bulk too, though it may prefer another. In our tests on 6 cases in conducting compounds, twice the area moved the lowest segregation energy by 0.03 eV on average (3% of the mean size, and at most 0.05 eV), and the change in the work of separation by 0.02 eV on average (2% of the mean size, and at most 0.03 eV). Harder searches on other potentials found a form over 0.05 eV lower, in the bulk or at the boundary, in 1 of 20 random cases, and on the faces in 1 of 20. The wider cells were of NiAl, RuAl and TiN, the searches were in those, ZrN and TaN, and neither had a silicide or an antisite. The perfect crystal's energy, from which a segregation energy counts, is corrected to a cell of 384 sites, by r²SCAN's change there, in every method. Too few measurements could be compared to pass or fail our segregation energies in conducting compounds. Against the only one, a loosely measured free energy in NiAl, r²SCAN bound the guest too strongly, by 438% of the measured size."}], "members": [{"member": "Mg in place of Ti", "r²SCAN": -0.7, "PBEsol": -0.68, "RPBE": -0.64}, {"member": "Al in place of Ti", "r²SCAN": -0.52, "PBEsol": -0.53, "RPBE": -0.49}, {"member": "Si in place of Ti", "r²SCAN": -0.84, "PBEsol": -0.8, "RPBE": -0.79}, {"member": "P in place of Ti", "r²SCAN": -0.84, "PBEsol": -0.87, "RPBE": -0.75}, {"member": "S in place of Ti", "r²SCAN": -0.67, "PBEsol": -0.76, "RPBE": -0.65}, {"member": "Cl in place of Ti", "r²SCAN": -1.19, "PBEsol": -1.24, "RPBE": -1.18}, {"member": "Mn in place of Ti", "r²SCAN": 0.03, "PBEsol": -0.02, "RPBE": 0.0}, {"member": "Co in place of Ti", "r²SCAN": 0.03, "PBEsol": 0.04, "RPBE": 0.03}, {"member": "Ni in place of Ti", "r²SCAN": -0.1, "PBEsol": -0.03, "RPBE": -0.07}, {"member": "Zn in place of Ti", "r²SCAN": -0.64, "PBEsol": -0.6, "RPBE": -0.59}, {"member": "Mo in place of Ti", "r²SCAN": 0.06, "PBEsol": 0.07, "RPBE": 0.06}, {"member": "Ru in place of Ti", "r²SCAN": 0.09, "PBEsol": 0.09, "RPBE": 0.09}, {"member": "Ag in place of Ti", "r²SCAN": -0.53, "PBEsol": -0.47, "RPBE": -0.49}, {"member": "Sn in place of Ti", "r²SCAN": -0.84, "PBEsol": -0.86, "RPBE": -0.79}, {"member": "Ta in place of Ti", "r²SCAN": 0.07, "PBEsol": 0.07, "RPBE": 0.06}, {"member": "W in place of Ti", "r²SCAN": 0.09, "PBEsol": 0.09, "RPBE": 0.08}], "agreement": {"margin": 0.05, "PBEsol against r²SCAN": {"on_each_member's_sign": {"agree": 13, "disagree": 0, "too_close_to_tell": 3}, "on_each_pair's_order": {"agree": 99, "disagree": 0, "too_close_to_tell": 21}, "mean_difference": 0.0, "mean_absolute_difference_as_percent_of_the_mean_size": 6.9, "mean_absolute_difference_in_changes_between_members_as_percent_of_their_mean_size": 9.8}, "RPBE against r²SCAN": {"on_each_member's_sign": {"agree": 14, "disagree": 0, "too_close_to_tell": 2}, "on_each_pair's_order": {"agree": 101, "disagree": 0, "too_close_to_tell": 19}, "mean_difference": 0.0237, "mean_absolute_difference_as_percent_of_the_mean_size": 6.6, "mean_absolute_difference_in_changes_between_members_as_percent_of_their_mean_size": 7.4}}}, {"quantity": "change in the ideal work of separation, in eV for each guest, when the boundary is parted into two free faces, with the guest in its lowest form on or just under either face", "methods_and_checks": [{"for": ["Mg in place of Ti", "Al in place of Ti", "Si in place of Ti", "P in place of Ti", "S in place of Ti", "Cl in place of Ti", "Ni in place of Ti", "Zn in place of Ti", "Mo in place of Ti", "Ru in place of Ti", "Ag in place of Ti", "Sn in place of Ti", "Ta in place of Ti", "W in place of Ti"], "about": "r²SCAN relaxations, from a learned potential's search, with the other methods as single points on those structures, scaled to their own lattices. They're at 0 K, with one guest in a small periodic cell. A guest is kept to its named sort of site, in the bulk too, though it may prefer another. In our tests on 6 cases in conducting compounds, twice the area moved the lowest segregation energy by 0.03 eV on average (3% of the mean size, and at most 0.05 eV), and the change in the work of separation by 0.02 eV on average (2% of the mean size, and at most 0.03 eV). Harder searches on other potentials found a form over 0.05 eV lower, in the bulk or at the boundary, in 1 of 20 random cases, and on the faces in 1 of 20. The wider cells were of NiAl, RuAl and TiN, the searches were in those, ZrN and TaN, and neither had a silicide or an antisite. Too few measurements could be compared to pass or fail our changes to cohesion in conducting compounds. r²SCAN had the right sign for 0 of 2 guests that mechanical tests find to strengthen NiAl's boundaries, or for 2 of 2 with the guest left where the cut finds it. No other compound was checked."}, {"for": ["Mn in place of Ti", "Co in place of Ti"], "about": "r²SCAN relaxations, from a learned potential's search, with the other methods as single points on those structures, scaled to their own lattices. They're at 0 K, with one guest in a small periodic cell. A guest is kept to its named sort of site, in the bulk too, though it may prefer another. In our tests on 6 cases in conducting compounds, twice the area moved the lowest segregation energy by 0.03 eV on average (3% of the mean size, and at most 0.05 eV), and the change in the work of separation by 0.02 eV on average (2% of the mean size, and at most 0.03 eV). Harder searches on other potentials found a form over 0.05 eV lower, in the bulk or at the boundary, in 1 of 20 random cases, and on the faces in 1 of 20. The wider cells were of NiAl, RuAl and TiN, the searches were in those, ZrN and TaN, and neither had a silicide or an antisite. Too few measurements could be compared to pass or fail our changes to cohesion in conducting compounds. r²SCAN had the right sign for 0 of 2 guests that mechanical tests find to strengthen NiAl's boundaries, or for 2 of 2 with the guest left where the cut finds it. No other compound was checked."}], "members": [{"member": "Mg in place of Ti", "note": "Relaxed again without the guest, the host of the lowest form on the faces ends in another form, 0.18 eV below the clean parted cell in r²SCAN. The guest's energies there count from that host. If it takes that form only once the guest has gone, they're too high by as much.", "r²SCAN": -1.94, "PBEsol": -2.01, "RPBE": -1.81}, {"member": "Al in place of Ti", "note": "Relaxed again without the guest, the host of the lowest form on the faces ends in another form, 0.14 eV below the clean parted cell in r²SCAN. The guest's energies there count from that host. If it takes that form only once the guest has gone, they're too high by as much. Relaxed again without the guest, the host of the form that the cut leaves ends in another form, 0.18 eV below the clean parted cell in r²SCAN. The guest's energies there count from that host. If it takes that form only once the guest has gone, they're too high by as much.", "r²SCAN": -1.95, "PBEsol": -1.94, "RPBE": -1.82}, {"member": "Si in place of Ti", "note": "Relaxed again without the guest, the host of the lowest form on the faces ends in another form, 0.18 eV below the clean parted cell in r²SCAN. The guest's energies there count from that host. If it takes that form only once the guest has gone, they're too high by as much.", "r²SCAN": -2.67, "PBEsol": -2.53, "RPBE": -2.44}, {"member": "P in place of Ti", "note": "Relaxed again without the guest, the host of the lowest form on the faces ends in another form, 0.18 eV below the clean parted cell in r²SCAN. The guest's energies there count from that host. If it takes that form only once the guest has gone, they're too high by as much. Relaxed again without the guest, the host of the form that the cut leaves ends in another form, 0.18 eV below the clean parted cell in r²SCAN. The guest's energies there count from that host. If it takes that form only once the guest has gone, they're too high by as much.", "r²SCAN": -3.24, "PBEsol": -2.89, "RPBE": -2.95}, {"member": "S in place of Ti", "note": "Relaxed again without the guest, the host of the lowest form on the faces ends in another form, 0.18 eV below the clean parted cell in r²SCAN. The guest's energies there count from that host. If it takes that form only once the guest has gone, they're too high by as much.", "r²SCAN": -3.51, "PBEsol": -2.99, "RPBE": -3.33}, {"member": "Cl in place of Ti", "r²SCAN": -4.81, "PBEsol": -4.5, "RPBE": -4.58}, {"member": "Mn in place of Ti", "r²SCAN": -0.89, "PBEsol": -0.63, "RPBE": -0.69}, {"member": "Co in place of Ti", "r²SCAN": -1.73, "PBEsol": -1.67, "RPBE": -1.53}, {"member": "Ni in place of Ti", "r²SCAN": -1.65, "PBEsol": -1.64, "RPBE": -1.48}, {"member": "Zn in place of Ti", "note": "Relaxed again without the guest, the host of the lowest form on the faces ends in another form, 0.18 eV below the clean parted cell in r²SCAN. The guest's energies there count from that host. If it takes that form only once the guest has gone, they're too high by as much.", "r²SCAN": -2.05, "PBEsol": -2.04, "RPBE": -1.94}, {"member": "Mo in place of Ti", "r²SCAN": -0.09, "PBEsol": -0.1, "RPBE": -0.09}, {"member": "Ru in place of Ti", "r²SCAN": -0.84, "PBEsol": -0.8, "RPBE": -0.78}, {"member": "Ag in place of Ti", "note": "Relaxed again without the guest, the host of the lowest form on the faces ends in another form, 0.14 eV below the clean parted cell in r²SCAN. The guest's energies there count from that host. If it takes that form only once the guest has gone, they're too high by as much. Relaxed again without the guest, the host of the form that the cut leaves ends in another form, 0.18 eV below the clean parted cell in r²SCAN. The guest's energies there count from that host. If it takes that form only once the guest has gone, they're too high by as much.", "r²SCAN": -1.88, "PBEsol": -1.83, "RPBE": -1.82}, {"member": "Sn in place of Ti", "note": "Relaxed again without the guest, the host of the lowest form on the faces ends in another form, 0.18 eV below the clean parted cell in r²SCAN. The guest's energies there count from that host. If it takes that form only once the guest has gone, they're too high by as much. Relaxed again without the guest, the host of the form that the cut leaves ends in another form, 0.18 eV below the clean parted cell in r²SCAN. The guest's energies there count from that host. If it takes that form only once the guest has gone, they're too high by as much.", "r²SCAN": -3.15, "PBEsol": -3.08, "RPBE": -3.0}, {"member": "Ta in place of Ti", "r²SCAN": -0.05, "PBEsol": -0.05, "RPBE": -0.05}, {"member": "W in place of Ti", "r²SCAN": -0.1, "PBEsol": -0.11, "RPBE": -0.11}], "agreement": {"margin": 0.05, "PBEsol against r²SCAN": {"on_each_member's_sign": {"agree": 15, "disagree": 0, "too_close_to_tell": 1}, "on_each_pair's_order": {"agree": 111, "disagree": 2, "too_close_to_tell": 7}, "mean_difference": 0.109, "mean_absolute_difference_as_percent_of_the_mean_size": 6.3, "mean_absolute_difference_in_changes_between_members_as_percent_of_their_mean_size": 11.1}, "RPBE against r²SCAN": {"on_each_member's_sign": {"agree": 15, "disagree": 0, "too_close_to_tell": 1}, "on_each_pair's_order": {"agree": 111, "disagree": 0, "too_close_to_tell": 9}, "mean_difference": 0.133, "mean_absolute_difference_as_percent_of_the_mean_size": 7.0, "mean_absolute_difference_in_changes_between_members_as_percent_of_their_mean_size": 6.8}}}]}